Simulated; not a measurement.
{"material": "amorphous La₁O₁.₂₉N₀.₁₄ on 4H-SiC", "family": "amorphous insulators on GaN and silicon carbide", "design": {"channel": "4H-SiC", "host": "La", "guest": "La", "share": 0.1, "nitrogen": 0.1}, "what": "one cell of amorphous La₁O₁.₂₉N₀.₁₄", "formula": "La37N5O48", "method": "Quenched from the melt with the learned potential PET-MAD, which also gave the vibrations, and relaxed with its cell in r²SCAN (our DFT code). The gap with vibrations is from one snapshot, so its difference from the gap at rest is noisy. A gap is at Γ. It passes over one filled level for every 20 anions, and up to as many empty ones that are spread over fewer than ten atoms. The optical permittivity is from r²SCAN in VASP.", "check_against_measurements": {"summary": "Barriers for holes were compared with 18 photoemission values from three groups, mostly of simple oxides on GaN. A change of insulator within one group's values was 0.63 eV off, against 1.03 eV for predicting no change, but among the metal oxides alone it was hardly better than predicting no change. Barriers for electrons failed the same check (1.6 eV off, no better than no change), and oxynitrides, the interface's own dipole and the other properties are unchecked.", "properties": {"barrier for holes": {"bar": "missed, with an error in a change of 0.63 eV, where 0.5 was allowed and predicting no change gives 1.03", "least_change_taken_as_resolved": "0.65 eV"}}, "failed": {"barrier for electrons": "an error in a change of 1.63 eV, against a bar of 0.50 and 1.60 for predicting no change"}}, "known_limit": "Against 12 measured cases on GaN and SiC, ten of this method's conduction edges were within about 0.8 eV, as often high as low. MgO's was about 3 eV too low, and that of an oxide of Al and Ti 1.5 eV too high. So a change in the barrier for electrons between insulators was no better than predicting none.", "caveats": ["By our own rule, a cell is partly crystallised if its cations' strongest Bragg peak is over half a perfect crystal's. Glassy ones have 0.15 to 0.4 of it, and some lie between.", "The hybrid's gaps of these glasses can miss those of real films by about 2 eV either way. Silica's is 9.9 eV against a measured 8.9 (Afanas'ev and Stesmans, 2000), and MgO's barriers on GaN are 2.3 eV for holes and 0.1 for electrons, against a measured 1.2 and 2.8 (Supardan and colleagues, 2019)."], "quench_ps": 13.8, "partly_crystallised": false, "density_g_cm3": 6.101, "optical_permittivity_zz": 4.543, "gap_ev": {"r2scan": 2.725, "hse06": 3.495, "dielectric_dependent_pbe0": 3.998, "dielectric_dependent_pbe0_with_vibrations": 3.956}, "cations": {"La": {"anions_around": 5.946, "median_bond_angstrom": 2.449}}, "largest_force_left_ev_angstrom": 0.033, "structure_from_learned_potential": {"lattice_angstrom": [[11.705, 0.0, 0.0], [0.0, 11.705, 0.0], [0.0, 0.0, 11.705]], "sites_fractional": [["O", 0.1581, 0.5409, 0.2676], ["La", 0.9943, 0.4747, 0.9852], ["La", 0.5227, 0.4642, 0.6206], ["O", 0.2987, 0.7292, 0.0404], ["La", 0.9005, 0.0183, 0.2997], ["La", 0.1789, 0.0909, 0.3431], ["O", 0.4982, 0.9884, 0.0559], ["O", 0.09, 0.7071, 0.7098], ["La", 0.221, 0.0109, 0.7592], ["La", 0.0315, 0.1966, 0.6167], ["La", 0.5612, 0.0509, 0.2495], ["La", 0.2819, 0.6737, 0.6316], ["N", 0.6378, 0.0126, 0.8523], ["O", 0.3974, 0.4679, 0.2414], ["La", 0.6666, 0.8491, 0.4547], ["La", 0.7908, 0.1918, 0.0749], ["O", 0.5862, 0.6721, 0.0718], ["La", 0.269, 0.4559, 0.4094], ["N", 0.8405, 0.8335, 0.9072], ["O", 0.1966, 0.289, 0.3095], ["O", 0.2153, 0.4775, 0.6163], ["O", 0.8213, 0.2291, 0.2763], ["La", 0.7779, 0.3449, 0.773], ["O", 0.9538, 0.3106, 0.0805], ["O", 0.1588, 0.7477, 0.4777], ["La", 0.8074, 0.5399, 0.4371], ["La", 0.7715, 0.6914, 0.7714], ["O", 0.1654, 0.2047, 0.7811], ["O", 0.6873, 0.5112, 0.7213], ["La", 0.9579, 0.9167, 0.0367], ["O", 0.4974, 0.9455, 0.534], ["La", 0.5272, 0.9033, 0.7242], ["La", 0.5599, 0.3538, 0.3216], ["O", 0.4008, 0.5585, 0.7465], ["La", 0.5084, 0.1476, 0.9114], ["O", 0.7786, 0.9911, 0.1337], ["N", 0.839, 0.1895, 0.6587], ["La", 0.5184, 0.6556, 0.2635], ["O", 0.9112, 0.5349, 0.2658], ["O", 0.1871, 0.3587, 0.0279], ["O", 0.9158, 0.0945, 0.9415], ["O", 0.4091, 0.0642, 0.7492], ["La", 0.0976, 0.1778, 0.9868], ["La", 0.7601, 0.2053, 0.4734], ["O", 0.6802, 0.3958, 0.4867], ["O", 0.5653, 0.1755, 0.4172], ["N", 0.5475, 0.2512, 0.1381], ["O", 0.4208, 0.3551, 0.4784], ["O", 0.4124, 0.462, 0.9751], ["La", 0.9931, 0.342, 0.2879], ["O", 0.7392, 0.8542, 0.6484], ["La", 0.0271, 0.5163, 0.6511], ["La", 0.4283, 0.1626, 0.5654], ["O", 0.6632, 0.4915, 0.214], ["O", 0.9376, 0.8337, 0.3713], ["O", 0.5968, 0.7521, 0.8366], ["O", 0.3564, 0.0857, 0.2491], ["O", 0.2105, 0.8846, 0.2685], ["O", 0.4031, 0.6528, 0.4643], ["La", 0.1387, 0.7427, 0.901], ["La", 0.7953, 0.6349, 0.1455], ["O", 0.1453, 0.9454, 0.9459], ["O", 0.8858, 0.6478, 0.5889], ["La", 0.4418, 0.6636, 0.9093], ["La", 0.9957, 0.8218, 0.5687], ["La", 0.3104, 0.9421, 0.095], ["La", 0.8255, 0.0099, 0.7724], ["N", 0.5041, 0.8544, 0.2984], ["La", 0.2887, 0.3913, 0.8173], ["O", 0.6816, 0.2795, 0.9272], ["O", 0.0534, 0.078, 0.1692], ["O", 0.7306, 0.015, 0.3915], ["La", 0.6544, 0.8747, 0.0029], ["O", 0.2559, 0.0639, 0.5288], ["O", 0.0205, 0.7015, 0.076], ["La", 0.6026, 0.4343, 0.0335], ["O", 0.9655, 0.4052, 0.8017], ["O", 0.0303, 0.996, 0.6703], ["O", 0.9948, 0.1486, 0.4251], ["O", 0.3044, 0.1323, 0.0003], ["La", 0.2607, 0.5344, 0.1], ["O", 0.4631, 0.3077, 0.7256], ["La", 0.0845, 0.7249, 0.283], ["O", 0.7007, 0.6845, 0.3431], ["O", 0.7993, 0.5227, 0.9837], ["La", 0.3436, 0.2608, 0.1465], ["O", 0.1733, 0.5499, 0.8943], ["O", 0.3266, 0.8079, 0.7824], ["La", 0.3521, 0.8629, 0.4197], ["O", 0.9634, 0.4034, 0.4914]]}, "structure_after_r2scan": {"lattice_angstrom": [[12.136, -0.328, -0.066], [-0.328, 11.679, -0.124], [-0.066, -0.124, 11.489]], "sites_fractional": [["O", 0.1554, 0.5259, 0.257], ["La", 0.0157, 0.47, 0.9781], ["La", 0.5262, 0.463, 0.6297], ["O", 0.3153, 0.7269, 0.0426], ["La", 0.897, 0.0197, 0.3051], ["La", 0.1766, 0.0843, 0.3462], ["O", 0.4963, 0.9938, 0.0575], ["O", 0.0893, 0.706, 0.7118], ["La", 0.2207, 0.0119, 0.7498], ["La", 0.0232, 0.1972, 0.6292], ["La", 0.5614, 0.0601, 0.2544], ["La", 0.2716, 0.6696, 0.6274], ["N", 0.6373, 0.0175, 0.8573], ["O", 0.4032, 0.4703, 0.2413], ["La", 0.6546, 0.865, 0.4654], ["La", 0.8045, 0.1917, 0.071], ["O", 0.597, 0.6625, 0.0648], ["La", 0.2758, 0.4582, 0.4067], ["N", 0.8195, 0.8, 0.9421], ["O", 0.2001, 0.2819, 0.3052], ["O", 0.1976, 0.4718, 0.6037], ["O", 0.8363, 0.2303, 0.2716], ["La", 0.7807, 0.3615, 0.7836], ["O", 0.97, 0.3076, 0.0778], ["O", 0.1435, 0.7368, 0.4765], ["La", 0.7999, 0.5535, 0.4149], ["La", 0.7576, 0.6965, 0.7721], ["O", 0.167, 0.2008, 0.7825], ["O", 0.6641, 0.5119, 0.7645], ["La", 0.9596, 0.9141, 0.0284], ["O", 0.4928, 0.9514, 0.5355], ["La", 0.5153, 0.9071, 0.7307], ["La", 0.5586, 0.3637, 0.33], ["O", 0.394, 0.5567, 0.7328], ["La", 0.5125, 0.1489, 0.9181], ["O", 0.7833, 0.9945, 0.1322], ["N", 0.8325, 0.1972, 0.6622], ["La", 0.525, 0.6567, 0.2625], ["O", 0.9184, 0.5677, 0.2555], ["O", 0.1971, 0.3534, 0.0178], ["O", 0.9203, 0.0883, 0.9365], ["O", 0.4064, 0.0648, 0.754], ["La", 0.1043, 0.1712, 0.9901], ["La", 0.7685, 0.2277, 0.4705], ["O", 0.6817, 0.4071, 0.4975], ["O", 0.5716, 0.1868, 0.4211], ["N", 0.5448, 0.2565, 0.1445], ["O", 0.4189, 0.3563, 0.4773], ["O", 0.4199, 0.4545, 0.9721], ["La", 0.0061, 0.3438, 0.2894], ["O", 0.7345, 0.8616, 0.6545], ["La", 0.0174, 0.5161, 0.634], ["La", 0.4296, 0.1612, 0.5634], ["O", 0.6746, 0.5007, 0.2232], ["O", 0.941, 0.8327, 0.366], ["O", 0.5869, 0.759, 0.8337], ["O", 0.3604, 0.0844, 0.263], ["O", 0.2121, 0.8802, 0.2644], ["O", 0.3769, 0.657, 0.4495], ["La", 0.1575, 0.7413, 0.9021], ["La", 0.8114, 0.6384, 0.1029], ["O", 0.1419, 0.9418, 0.9387], ["O", 0.8781, 0.6451, 0.5925], ["La", 0.4461, 0.6537, 0.9052], ["La", 0.9942, 0.8174, 0.5675], ["La", 0.3146, 0.9398, 0.0972], ["La", 0.8122, 0.0235, 0.7671], ["N", 0.5067, 0.8547, 0.2926], ["La", 0.2869, 0.3841, 0.812], ["O", 0.6861, 0.2795, 0.9314], ["O", 0.0497, 0.0651, 0.1706], ["O", 0.7331, 0.0285, 0.3959], ["La", 0.6492, 0.8767, 0.0119], ["O", 0.2581, 0.0549, 0.5339], ["O", 0.0279, 0.6986, 0.0607], ["La", 0.6035, 0.4317, 0.0369], ["O", 0.9748, 0.4016, 0.7913], ["O", 0.0197, 0.9995, 0.669], ["O", 0.0066, 0.1539, 0.428], ["O", 0.3023, 0.1277, 0.0081], ["La", 0.2721, 0.5301, 0.0981], ["O", 0.4545, 0.3067, 0.7249], ["La", 0.0771, 0.7116, 0.2779], ["O", 0.6562, 0.6761, 0.4068], ["O", 0.8216, 0.5024, 0.9686], ["La", 0.3471, 0.2577, 0.1529], ["O", 0.1922, 0.5479, 0.8948], ["O", 0.3264, 0.8082, 0.7779], ["La", 0.3527, 0.8595, 0.4083], ["O", 0.9399, 0.404, 0.4748]]}, "run_times": ["r²SCAN and HSE06 on the channel's crystal in our DFT code (8 atoms): 8 s on 16 vCPUs (Intel Xeon).", "melt, quench and vibrations of the glass with PET-MAD, 6 runs (90 atoms): 1,530 to 3,086 s each on 4 vCPUs (AMD EPYC).", "r²SCAN relaxation of the glass in our DFT code, 6 runs (90 atoms): 169 to 448 s each on 16 vCPUs (AMD EPYC, Intel Xeon).", "levels of the glass in our DFT code, once with HSE06 and twice with dielectric-dependent PBE0, 6 runs (90 atoms): 265 to 980 s each on 16 vCPUs (AMD EPYC, Intel Xeon).", "melt and quench of the insulator on the channel with PET-MAD, 10 runs (262 atoms): 1,226 to 5,669 s each on 16 vCPUs (AMD EPYC, Intel Xeon).", "r²SCAN relaxation of the stack in our DFT code, 10 runs (358 atoms): 245 to 482 s each on 16 vCPUs (AMD EPYC, Intel Xeon)."]}